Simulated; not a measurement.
{"title": "Infrared bands of the groups that end AlN(10-10), with one F on each top Al and one H on each top N", "sort": "a face's ending", "surface": "AlN(10-10), with one F on each top Al and one H on each top N", "series": [{"series": "faces that are ended with F", "what_changes": "the surface", "here": "AlN(10-10), with one F on each top Al and one H on each top N"}], "method": {"structures": "The slab was cut from the bulk crystal, with 4 bilayers and the same ending on its back. That and the lowest 2 bilayers are held. The best arrangements from annealing with the learned potential PET-MAD-S were at most 0.01 eV lower in DFT. r²SCAN+rVV10 in our DFT code relaxed the slab. The periodic cell is 10.56 by 9.95 Å at 118°, with about 10 Å of vacuum along z. For this record each method relaxed all but the 60 held atoms again, in that same cell, by our quasi-Newton optimiser on VASP's forces, to 0.015 eV/Å unless a doubt says otherwise.", "dft": "Plane-wave PAW DFT in VASP 6.6.1, with a cutoff of 520 eV, the Γ point alone, Gaussian smearing of 0.01 eV, a dipole correction, and no spin unless a note says so. A value is r²SCAN+rVV10's unless it names another method.", "vibrations": "Each method's force constants are from central differences of its forces, at ±0.03 Å, or ±0.015 Å for an H on C, N, O, F or another H. Only the atoms whose positions are listed move: the top's ending groups, and usually the atoms that hold them. The others are held in place, and atoms that a translation of the slab relates share their constants.", "bands": "A band gathers nearby modes with one assignment, and gives their summed intensity and their mean wavenumber, weighted by the intensities of r²SCAN+rVV10's modes. Another method's modes, and those with every moving H replaced by D, are matched by overlap, and left out where that is poor. Modes under 300 cm⁻¹ aren't given, nor the slab's own, nor most that are dark because like groups move out of phase. A band's coupling is the kinetic energy that the held neighbours would have as free masses, as a share of its own. It's stated from 4%, where the band is less sure, and the band is left out from 8%, or from 30% for a ligand's own motion. Some that are given still lie among the slab's own phonons, and would mix with them.", "assignments": "Our code makes the assignments, by each bond's share of the potential energy and the bends' kinetic energies. Shares are rough for bends, and for bonds in a ring or a bridge, so a name with a share under half is unsure too. “On” lists a group's bonded neighbours, and a dash says nothing of a bond's order. Symmetric and antisymmetric compare a bridge's bonds to like atoms, and otherwise the like bonds of the atom that is named first. A skeletal bend changes the directions of the named atom's bonds to heavy atoms. Its share is scaled down above 1100 cm⁻¹, where such motion is mostly recoil. A group is called hydrogen-bonded if its H points towards a C, N, O or F within 2.2 Å, and weakly so within 2.6 Å. Those limits are 2.3 and 2.9 Å for a heavier chalcogen or halogen, and 1.8 and 2.05 Å for a hydride. A force constant is the Cartesian one between the bond's two atoms, along the bond, and not a valence one.", "intensities": "An intensity is the usual double-harmonic one, per mole of cells, for only the named directions of the field. The normal one is from the slope of the whole cell's dipole, so it includes the slab's screening, and is that for a field in the vacuum. That slope is found from the forces in fields of ±0.1 V/Å. The in-plane one sums both directions, from PBEsol's Born charges by perturbation theory, with no dipole correction. These are rough on so few k-points, and what their sum misses zero by is taken off the slab's own heavy atoms.", "anharmonicity": "“With anharmonicity” is an estimate for stretches of H, which takes each bond as a Morse oscillator whose exponent is from DFT's forces at ±0.06 Å, with one exponent for all of a carbon's H. It's rough for hydrogen-bonded groups."}, "known_errors": ["Against 31 measured bands of groups on semiconductors, r²SCAN+rVV10's wavenumbers (with anharmonicity for stretches of H, and otherwise harmonic) are a median 0.6% off, or 12 cm⁻¹, with 12 too high. 30 are within 6%, and the worst is 7% off. Of 23 differences of 20 cm⁻¹ or more between like bands, 23 have the right sign, and their median error is 30%. That passed our marks, which were a median of 2.5%, nine in ten within 6%, four signs in five, and differences to 50%.", "Intensities weren't checked on surfaces. In 21 measured bands of 8 small gases, r²SCAN+rVV10's are a median 18% off, and lie between 0.7 and 1.6 times the measured ones, which are themselves unsure by 10 to 20%.", "On 10 structures, letting one more shell of atoms move moved the bands above 1200 cm⁻¹ by a median of under 0.1% (at most 0.9%), and moved or split the lower ones by a median 0.7% (at most 7.4%). The former's intensities of over 10 km/mol changed by a median of under 1% (at most 87%).", "On 10 structures, a cutoff of 800 eV with finer grids (or on a metal a finer k-mesh and semicore shells) moved the bands above 1200 cm⁻¹ by a median 0.4% (at most 0.9%), and moved or split the lower ones by a median 0.2% (at most 2.1%). The former's intensities of over 10 km/mol changed by a median 3% (at most 25%).", "Wavenumbers are unscaled, and are for this one structure at rest, with its periodic images moving in phase. Overtones, Fermi resonances, line widths, temperature, other conformers and sites, and coupling to groups that are held are all left out."], "on_this_surface": {"moving_atoms": "Al₆N₆H₆F₆", "modes_given": "26 of 72", "bands": [{"assignment": "N–H stretch of weakly hydrogen-bonded NH on three Al", "at": "N91 N92 N93 N94 N95 N96", "modes": 6, "harmonic_per_cm": {"r²SCAN+rVV10": 3361, "rev-vdW-DF2": 3255, "PBEsol": 3264}, "range_per_cm": [3355, 3361], "with_anharmonicity_per_cm": 3200, "harmonic_with_D_per_cm": 2454, "normal_intensity_km_per_mol": {"r²SCAN+rVV10": 120, "rev-vdW-DF2": 130, "PBEsol": 150}, "in_plane_intensity_km_per_mol": {"PBEsol": 350}, "bond_Å": {"r²SCAN+rVV10": 1.028, "rev-vdW-DF2": 1.037, "PBEsol": 1.039}, "force_constant_eV_per_Å2": 37.4, "hydrogen_bond": "2.21 Å from H to F"}, {"assignment": "bend of NH on three Al", "at": "N91 N92 N93 N94 N95 N96", "modes": 12, "harmonic_per_cm": {"r²SCAN+rVV10": 938, "rev-vdW-DF2": 924, "PBEsol": 906}, "range_per_cm": [920, 1013], "by_field_per_cm": {"normal": 948, "in_plane": 938}, "harmonic_with_D_per_cm": 723, "normal_intensity_km_per_mol": {"r²SCAN+rVV10": 40, "rev-vdW-DF2": 29, "PBEsol": 30}, "in_plane_intensity_km_per_mol": {"PBEsol": 2400}}, {"assignment": "Al–F stretch of F on Al", "at": "F97 F98 F99 F100 F101 F102", "modes": 1, "harmonic_per_cm": {"r²SCAN+rVV10": 849, "rev-vdW-DF2": 814, "PBEsol": 818}, "harmonic_with_D_per_cm": 855, "normal_intensity_km_per_mol": {"r²SCAN+rVV10": 190, "rev-vdW-DF2": 180, "PBEsol": 170}, "in_plane_intensity_km_per_mol": {"PBEsol": 160}, "bond_Å": {"r²SCAN+rVV10": 1.664, "rev-vdW-DF2": 1.681, "PBEsol": 1.676}, "force_constant_eV_per_Å2": 24.8}, {"assignment": "antisymmetric Al–N stretch of NH on three Al", "at": "N91 N92 N93 N94 N95 N96", "modes": 7, "harmonic_per_cm": {"r²SCAN+rVV10": 656, "rev-vdW-DF2": 643, "PBEsol": 638}, "range_per_cm": [651, 657], "harmonic_with_D_per_cm": 614, "in_plane_intensity_km_per_mol": {"PBEsol": 2000}, "bond_Å": {"r²SCAN+rVV10": 1.887, "rev-vdW-DF2": 1.893, "PBEsol": 1.892}, "force_constant_eV_per_Å2": 9.6}], "strongest_left_out_for_their_coupling": ["antisymmetric Al–N stretch of NH on three Al", "skeletal bend at NH on three Al", "symmetric Al–N stretch of NH on three Al"], "agreement": "rev-vdW-DF2's wavenumbers lie a mean 2.7% below r²SCAN+rVV10's, and it agrees on the order of 2 of 2 pairs of bands 20 to 200 cm⁻¹ apart. PBEsol's wavenumbers lie a mean 3.2% below r²SCAN+rVV10's, and it agrees on the order of 2 of 2 pairs of bands 20 to 200 cm⁻¹ apart.", "positions_Å": "Al85 -2.13 7.29 15.27; Al86 6.08 11.68 15.27; Al87 0.60 8.75 15.27; Al88 8.82 13.14 15.27; Al89 3.34 10.22 15.27; Al90 -4.87 5.83 15.27; N91 -3.03 8.96 15.23; N92 5.19 13.35 15.23; N93 -0.29 10.42 15.23; N94 7.93 14.81 15.23; N95 2.45 11.88 15.23; N96 -5.76 7.50 15.23; F97 -1.85 6.76 16.82; F98 6.37 11.15 16.82; F99 0.88 8.22 16.82; F100 9.10 12.61 16.82; F101 3.63 9.69 16.82; F102 -4.59 5.30 16.82; H103 -3.20 9.28 16.19; H104 5.02 13.67 16.19; H105 -0.46 10.74 16.19; H106 7.75 15.13 16.19; H107 2.28 12.21 16.19; H108 -5.93 7.82 16.19"}, "run_times": ["r²SCAN+rVV10 relaxation in VASP, after a rough warm-up in PBEsol (120 atoms): 1,228 s on 32 vCPUs (Intel Xeon).", "r²SCAN+rVV10 force constants and dipole derivatives by finite differences in VASP, after a rough warm-up in PBEsol, 2 runs (120 atoms): 1,761 to 3,703 s each on 32 vCPUs (AMD EPYC, Intel Xeon).", "r²SCAN+rVV10 forces in two fields along the normal in VASP, after a rough warm-up in PBEsol (120 atoms): 420 s on 32 vCPUs (Intel Xeon).", "rev-vdW-DF2 relaxation in VASP, after a rough warm-up in PBEsol (120 atoms): 1,551 s on 16 vCPUs (AMD EPYC).", "rev-vdW-DF2 force constants and dipole derivatives by finite differences in VASP, after a rough warm-up in PBEsol, 2 runs (120 atoms): 798 to 2,170 s each on 16 vCPUs (AMD EPYC, Intel Xeon).", "rev-vdW-DF2 forces in two fields along the normal in VASP, after a rough warm-up in PBEsol (120 atoms): 441 s on 16 vCPUs (AMD EPYC).", "PBEsol relaxation in VASP, after a rough warm-up in PBEsol (120 atoms): 789 s on 16 vCPUs (AMD EPYC).", "PBEsol force constants and dipole derivatives by finite differences in VASP, after a rough warm-up in PBEsol, 2 runs (120 atoms): 476 to 1,697 s each on 16 vCPUs (AMD EPYC).", "PBEsol Born charges by perturbation theory in VASP, after a rough warm-up in PBEsol (120 atoms): 1,659 s on 16 vCPUs (AMD EPYC).", "PBEsol forces in two fields along the normal in VASP, after a rough warm-up in PBEsol (120 atoms): 308 s on 16 vCPUs (Intel Xeon)."]}